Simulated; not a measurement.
{"formula": "Li2IrIn", "space_group": "F-43m", "property": "orbital make-up of the electronic states", "method": {"name": "r²SCAN, with Löwdin's projections of the states", "program": "our DFT code", "known_error": "In our tests on 61 crystals, our DFT code and VASP agreed within 0.05 eV on a centre and 1 point on a share nine times in ten, but another choice of orbitals often changes a share by 10 to 60% of itself, and typically moves a centre by 0.1 eV, or by 0.3 for an early metal's d and 0.7 for a metal's p."}, "notes": ["Our DFT code projects the states on free atoms' orbitals, made orthogonal by Löwdin's method, and our own script averages over energy, so counts and shares are approximate.", "A shell's centre is the mean energy of the middle 80% of its filled states, over all its element's atoms, and its marks are the means around their 10% and 90% points. Its count includes its share of the bonds, so a formally empty shell has one too.", "Energies are from the Fermi level, and states are counted down to −12 eV, or −17 for In 5s and In 5p. A shell may have gaps between its marks, so its centre is a mean and needn't be a level. Weight in a distant band can pull a mark far out, and the centre too.", "Densities of states are of both spins, and are converged to about 5%, except beside narrow peaks and in dips. Those at the Fermi level are averaged over about 0.1 eV, so beside a steep edge they take in its tail.", "The rest of the states lies in shells that aren't named, such as most elements' outer s, or in no orbital, as between the atoms. Most metals' empty p shells aren't projected on, so their neighbours' counts and shares take in part of that weight.", "These states are calculated without spin–orbit coupling, which would split In 5p and Ir 5d."], "values": {"filled_shells": {"Ir 5d": {"electrons_per_atom": 8.4, "centre_eV": -1.9, "lower_mark_eV": -3.2, "upper_mark_eV": -1.0}, "In 5s": {"electrons_per_atom": 1.3, "centre_eV": -6.04, "lower_mark_eV": -7.4, "upper_mark_eV": -2.6}, "In 5p": {"electrons_per_atom": 2.4, "centre_eV": -2.78, "lower_mark_eV": -4.5, "upper_mark_eV": -0.7}}, "states_at_the_fermi_level_per_eV_per_atom": 0.29, "mean_states_per_eV_per_atom_in_ranges_from_the_fermi_level": {"−1.5 to 0 eV": 0.68, "−0.3 to 0 eV": 0.31, "0 to 0.3 eV": 0.29, "0 to 1.5 eV": 0.32}, "shares_at_the_fermi_level_percent": {"Ir 5d": 39, "In 5p": 36, "In 5s": 5, "the rest": 20}, "states_at_the_fermi_level_per_eV_per_atom_of_its_element": {"Ir 5d": 0.46, "In 5s": 0.056, "In 5p": 0.43}}, "structure": {"cell": {"a": 6.262}, "sites": [["Li", "4a", 0, 0, 0], ["Li", "4c", 0.25, 0.25, 0.25], ["Ir", "4b", 0.5, 0.5, 0.5], ["In", "4d", 0.75, 0.75, 0.75]], "relaxed_in": "r²SCAN", "starting_structure": "a calculated one from the Materials Project"}, "ground_state": {"method": "r²SCAN", "program": "our DFT code", "energy_above_hull_meV_per_atom": 35, "magnetic_order": "none"}, "notes_on_the_results": {"notes": ["Within 1.5 eV of the Fermi level the density of states, per eV and atom and averaged over about 0.1 eV, is highest (2.30) at −1.35 eV. It stays above half of that from −1.83 to −1.23 eV, which reaches beyond those 1.5 eV. Within 1.5 eV of the Fermi level it is lowest (0.29) at +0.15 eV."]}, "run_times": {"this_property": ["Our DFT code, r²SCAN single point with density of states (4 atoms, 10×10×10 k-mesh, 18×18×18 k-mesh for the density of states): 15 s on 4 vCPUs (AMD EPYC)."]}}